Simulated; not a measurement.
{"formula": "EuB4O7", "space_group": "Pmn2_1", "property": "infrared spectrum", "method": {"name": "r²SCAN, from the harmonic vibrations at Γ and the Born charges, with those charges from Berry phases, and with the electronic permittivity in HSE06", "program": "dft", "known_error": "In our tests of r²SCAN on 200 measured infrared and Raman lines of 41 crystals, half of the frequencies were within 1.6% and nine in ten within 7%, soft ones worst, but no intensity was compared with a measurement; none of those tests was on a magnet."}, "notes": ["In our tests HSE06's electronic permittivity was 5% below the measured one in MnO, but 20 and 51% above it in two compounds of Eu.", "By symmetry, the optical modes are 17A2, seen in Raman spectra alone; and 18A1 + 16B1 + 18B2, seen in both Raman and infrared spectra.", "Only a few kinds of bond are examined in naming a mode's motion, so it may also stretch others.", "The lines are at their harmonic, transverse frequencies. Stability away from Γ wasn't calculated. Intensities are areas, averaged over directions and for a mole of the formula as it's written. A relative one has the largest as 100, and is null where symmetry forbids the line. Brackets give the direction of the field that is absorbed. Only the main shares of the kinetic energy are given.", "The remaining notes are on the crystal's structure and ground state.", "r²SCAN can make the volume of a compound of divalent Eu 5% too small.", "r²SCAN puts europium's filled 4f states too high, so the real gap may be much wider than r²SCAN's.", "r²SCAN can choose the wrong magnetic order, or give one to a crystal that really has none."], "caution": "Some of these results are doubtful; see the notes after them.", "structure": {"cell": {"a": 10.723, "b": 4.43, "c": 4.237}, "sites": [["Eu", "2a", 0, 0.2101, 0], ["B", "4b", 0.1216, 0.6739, 0.4721], ["B", "4b", 0.2489, 0.822, 0.9969], ["O", "2a", 0, 0.7723, 0.5786], ["O", "4b", 0.1355, 0.7264, 0.1361], ["O", "4b", 0.1415, 0.3572, 0.544], ["O", "4b", 0.2222, 0.8681, 0.64]], "relaxed_in": "r²SCAN", "starting_structure": "a measured one from the Crystallography Open Database"}, "values": {"infrared_active_lines": 52, "strongest_line_cm-1": 1010, "its_intensity_km_per_mol": 1729, "total_intensity_km_per_mol": 12079, "highest_polar_longitudinal_frequency_cm-1": 1342, "lines": [{"frequency_cm-1": 78, "symmetry": "A1 (∥ c)", "relative_intensity": 0, "raman_active": true, "kinetic_energy": "Eu 96%"}, {"frequency_cm-1": 88, "symmetry": "B2 (∥ b)", "relative_intensity": 0, "raman_active": true, "kinetic_energy": "Eu 98%"}, {"frequency_cm-1": 119, "symmetry": "A2", "relative_intensity": null, "raman_active": true, "kinetic_energy": "Eu 96%"}, {"frequency_cm-1": 120, "symmetry": "B2 (∥ b)", "relative_intensity": 7, "raman_active": true, "kinetic_energy": "Eu 50%, O 37%"}, {"frequency_cm-1": 128, "symmetry": "A1 (∥ c)", "relative_intensity": 6, "raman_active": true, "kinetic_energy": "Eu 50%, O 38%"}, {"frequency_cm-1": 136, "symmetry": "B1 (∥ a)", "relative_intensity": 7, "raman_active": true, "kinetic_energy": "Eu 50%, O 38%"}, {"frequency_cm-1": 165, "symmetry": "B1 (∥ a)", "relative_intensity": 0, "raman_active": true, "kinetic_energy": "O 74%, B 26%"}, {"frequency_cm-1": 175, "symmetry": "A2", "relative_intensity": null, "raman_active": true, "kinetic_energy": "O 71%, B 26%"}, {"frequency_cm-1": 258, "symmetry": "B2 (∥ b)", "relative_intensity": 0, "raman_active": true, "kinetic_energy": "O 91%"}, {"frequency_cm-1": 262, "symmetry": "A2", "relative_intensity": null, "raman_active": true, "kinetic_energy": "O 90%"}, {"frequency_cm-1": 276, "symmetry": "A1 (∥ c)", "relative_intensity": 0, "raman_active": true, "kinetic_energy": "O 90%"}, {"frequency_cm-1": 280, "symmetry": "B1 (∥ a)", "relative_intensity": 0, "raman_active": true, "kinetic_energy": "O 97%"}, {"frequency_cm-1": 282, "symmetry": "B2 (∥ b)", "relative_intensity": 0, "raman_active": true, "kinetic_energy": "O 80%, B 20%"}, {"frequency_cm-1": 293, "symmetry": "A1 (∥ c)", "relative_intensity": 0, "raman_active": true, "kinetic_energy": "O 83%, B 17%"}, {"frequency_cm-1": 299, "symmetry": "B2 (∥ b)", "relative_intensity": 1, "raman_active": true, "kinetic_energy": "O 84%"}, {"frequency_cm-1": 324, "symmetry": "A2", "relative_intensity": null, "raman_active": true, "kinetic_energy": "O 90%"}, {"frequency_cm-1": 360, "symmetry": "A1 (∥ c)", "relative_intensity": 2, "raman_active": true, "kinetic_energy": "O 92%"}, {"frequency_cm-1": 418, "symmetry": "A2", "relative_intensity": null, "raman_active": true, "kinetic_energy": "O 92%"}, {"frequency_cm-1": 431, "symmetry": "A1 (∥ c)", "relative_intensity": 0, "raman_active": true, "kinetic_energy": "O 97%"}, {"frequency_cm-1": 442, "symmetry": "B1 (∥ a)", "relative_intensity": 0, "raman_active": true, "kinetic_energy": "O 80%, B 20%"}, {"frequency_cm-1": 446, "symmetry": "B2 (∥ b)", "relative_intensity": 0, "raman_active": true, "kinetic_energy": "O 90%"}, {"frequency_cm-1": 490, "symmetry": "A1 (∥ c)", "relative_intensity": 0, "raman_active": true, "kinetic_energy": "O 87%"}, {"frequency_cm-1": 498, "symmetry": "A2", "relative_intensity": null, "raman_active": true, "kinetic_energy": "O 61%, B 39%"}, {"frequency_cm-1": 512, "symmetry": "B1 (∥ a)", "relative_intensity": 0, "raman_active": true, "kinetic_energy": "O 96%"}, {"frequency_cm-1": 515, "symmetry": "B2 (∥ b)", "relative_intensity": 1, "raman_active": true, "kinetic_energy": "O 94%"}, {"frequency_cm-1": 532, "symmetry": "A2", "relative_intensity": null, "raman_active": true, "kinetic_energy": "O 69%, B 31%"}, {"frequency_cm-1": 553, "symmetry": "B2 (∥ b)", "relative_intensity": 4, "raman_active": true, "kinetic_energy": "O 94%"}, {"frequency_cm-1": 575, "symmetry": "A1 (∥ c)", "relative_intensity": 0, "raman_active": true, "kinetic_energy": "O 76%, B 24%"}, {"frequency_cm-1": 607, "symmetry": "B1 (∥ a)", "relative_intensity": 0, "raman_active": true, "kinetic_energy": "O 89%"}, {"frequency_cm-1": 615, "symmetry": "A2", "relative_intensity": null, "raman_active": true, "kinetic_energy": "O 71%, B 29%"}, {"frequency_cm-1": 623, "symmetry": "B2 (∥ b)", "relative_intensity": 5, "raman_active": true, "kinetic_energy": "O 88%"}, {"frequency_cm-1": 631, "symmetry": "A1 (∥ c)", "relative_intensity": 3, "raman_active": true, "kinetic_energy": "O 84%, B 16%"}, {"frequency_cm-1": 634, "symmetry": "A1 (∥ c)", "relative_intensity": 19, "raman_active": true, "kinetic_energy": "B 56%, O 44%", "motion": "stretches B–O"}, {"frequency_cm-1": 637, "symmetry": "A2", "relative_intensity": null, "raman_active": true, "kinetic_energy": "B 74%, O 26%", "motion": "stretches B–O"}, {"frequency_cm-1": 641, "symmetry": "B1 (∥ a)", "relative_intensity": 13, "raman_active": true, "kinetic_energy": "B 70%, O 30%", "motion": "stretches B–O"}, {"frequency_cm-1": 654, "symmetry": "B1 (∥ a)", "relative_intensity": 8, "raman_active": true, "kinetic_energy": "O 64%, B 36%"}, {"frequency_cm-1": 703, "symmetry": "A1 (∥ c)", "relative_intensity": 8, "raman_active": true, "kinetic_energy": "O 53%, B 47%"}, {"frequency_cm-1": 714, "symmetry": "A2", "relative_intensity": null, "raman_active": true, "kinetic_energy": "O 65%, B 35%", "motion": "stretches B–O"}, {"frequency_cm-1": 717, "symmetry": "B2 (∥ b)", "relative_intensity": 19, "raman_active": true, "kinetic_energy": "B 58%, O 42%", "motion": "stretches B–O"}, {"frequency_cm-1": 732, "symmetry": "A1 (∥ c)", "relative_intensity": 90, "raman_active": true, "kinetic_energy": "O 54%, B 46%", "motion": "stretches B–O"}, {"frequency_cm-1": 746, "symmetry": "A2", "relative_intensity": null, "raman_active": true, "kinetic_energy": "O 71%, B 29%"}, {"frequency_cm-1": 779, "symmetry": "B1 (∥ a)", "relative_intensity": 7, "raman_active": true, "kinetic_energy": "O 54%, B 46%", "motion": "stretches B–O"}, {"frequency_cm-1": 786, "symmetry": "B2 (∥ b)", "relative_intensity": 80, "raman_active": true, "kinetic_energy": "B 50%, O 50%", "motion": "stretches B–O"}, {"frequency_cm-1": 793, "symmetry": "B1 (∥ a)", "relative_intensity": 8, "raman_active": true, "kinetic_energy": "O 86%", "motion": "stretches B–O"}, {"frequency_cm-1": 797, "symmetry": "A2", "relative_intensity": null, "raman_active": true, "kinetic_energy": "O 87%"}, {"frequency_cm-1": 808, "symmetry": "A1 (∥ c)", "relative_intensity": 5, "raman_active": true, "kinetic_energy": "O 89%"}, {"frequency_cm-1": 810, "symmetry": "B2 (∥ b)", "relative_intensity": 0, "raman_active": true, "kinetic_energy": "O 97%"}, {"frequency_cm-1": 884, "symmetry": "B1 (∥ a)", "relative_intensity": 25, "raman_active": true, "kinetic_energy": "O 66%, B 34%", "motion": "stretches B–O"}, {"frequency_cm-1": 886, "symmetry": "A1 (∥ c)", "relative_intensity": 7, "raman_active": true, "kinetic_energy": "O 51%, B 49%", "motion": "stretches B–O"}, {"frequency_cm-1": 892, "symmetry": "B2 (∥ b)", "relative_intensity": 41, "raman_active": true, "kinetic_energy": "O 73%, B 27%", "motion": "stretches B–O"}, {"frequency_cm-1": 928, "symmetry": "B1 (∥ a)", "relative_intensity": 2, "raman_active": true, "kinetic_energy": "B 73%, O 27%", "motion": "stretches B–O"}, {"frequency_cm-1": 929, "symmetry": "A2", "relative_intensity": null, "raman_active": true, "kinetic_energy": "B 61%, O 39%", "motion": "stretches B–O"}, {"frequency_cm-1": 947, "symmetry": "B2 (∥ b)", "relative_intensity": 24, "raman_active": true, "kinetic_energy": "B 84%, O 16%", "motion": "stretches B–O"}, {"frequency_cm-1": 964, "symmetry": "B2 (∥ b)", "relative_intensity": 1, "raman_active": true, "kinetic_energy": "B 59%, O 41%", "motion": "stretches B–O"}, {"frequency_cm-1": 970, "symmetry": "B1 (∥ a)", "relative_intensity": 24, "raman_active": true, "kinetic_energy": "B 63%, O 37%", "motion": "stretches B–O"}, {"frequency_cm-1": 990, "symmetry": "A1 (∥ c)", "relative_intensity": 62, "raman_active": true, "kinetic_energy": "B 61%, O 39%", "motion": "stretches B–O"}, {"frequency_cm-1": 996, "symmetry": "A2", "relative_intensity": null, "raman_active": true, "kinetic_energy": "B 62%, O 38%", "motion": "stretches B–O"}, {"frequency_cm-1": 1010, "symmetry": "B1 (∥ a)", "relative_intensity": 100, "raman_active": true, "kinetic_energy": "B 53%, O 47%", "motion": "stretches B–O"}, {"frequency_cm-1": 1040, "symmetry": "A1 (∥ c)", "relative_intensity": 0, "raman_active": true, "kinetic_energy": "B 88%", "motion": "stretches B–O"}, {"frequency_cm-1": 1055, "symmetry": "B2 (∥ b)", "relative_intensity": 21, "raman_active": true, "kinetic_energy": "B 84%, O 16%", "motion": "stretches B–O"}, {"frequency_cm-1": 1061, "symmetry": "B1 (∥ a)", "relative_intensity": 2, "raman_active": true, "kinetic_energy": "B 57%, O 43%", "motion": "stretches B–O"}, {"frequency_cm-1": 1064, "symmetry": "B2 (∥ b)", "relative_intensity": 24, "raman_active": true, "kinetic_energy": "B 64%, O 36%", "motion": "stretches B–O"}, {"frequency_cm-1": 1066, "symmetry": "A2", "relative_intensity": null, "raman_active": true, "kinetic_energy": "O 51%, B 49%", "motion": "stretches B–O"}, {"frequency_cm-1": 1099, "symmetry": "A2", "relative_intensity": null, "raman_active": true, "kinetic_energy": "B 71%, O 29%", "motion": "stretches B–O"}, {"frequency_cm-1": 1108, "symmetry": "A1 (∥ c)", "relative_intensity": 0, "raman_active": true, "kinetic_energy": "B 77%, O 23%", "motion": "stretches B–O"}, {"frequency_cm-1": 1150, "symmetry": "A1 (∥ c)", "relative_intensity": 20, "raman_active": true, "kinetic_energy": "B 51%, O 49%", "motion": "stretches B–O"}, {"frequency_cm-1": 1152, "symmetry": "A2", "relative_intensity": null, "raman_active": true, "kinetic_energy": "B 53%, O 47%", "motion": "stretches B–O"}, {"frequency_cm-1": 1209, "symmetry": "B1 (∥ a)", "relative_intensity": 50, "raman_active": true, "kinetic_energy": "B 64%, O 36%", "motion": "stretches B–O"}, {"frequency_cm-1": 1341, "symmetry": "B2 (∥ b)", "relative_intensity": 0, "raman_active": true, "kinetic_energy": "B 67%, O 33%", "motion": "stretches B–O"}]}, "ground_state": {"method": "r²SCAN", "program": "dft", "energy_above_hull_meV_per_atom": 0, "magnetic_order": "ferromagnetic", "kind_of_order_is_decided_in_this_method": false}, "notes_on_the_results": {"notes": ["The second strongest line, at 732 cm⁻¹, is 90% as strong as the strongest, so a small error could make them change places.", "The Born charges, as means over directions and each element's atoms, are 2.71 for Eu, 2.57 for B and −1.86 for O. A line's dipole needn't follow from the mean Born charges, since their principal values run from −2.63 to −1.20 for O.", "The remaining notes are on the crystal's structure and ground state.", "Going by its formulas, the lowest mixture of competing phases holds more trivalent Eu than the crystal does. r²SCAN binds that ion too weakly, and so puts the crystal too low against that mixture.", "The magnetic order is undecided, since the lowest states are too close to rank with confidence.", "The gap depends on the order: in r²SCAN and on the same k-points, another state, with opposed spins and no net moment, has a gap that is 0.21 eV wider."]}, "run_times": {"this_property": ["r²SCAN finite-difference Γ-point phonons with their ground state (24 atoms, 80 k-points, spin-polarised): 6.1 min on 16 vCPUs (AMD EPYC).", "r²SCAN single point with Berry-phase polarisation, 39 runs (24 atoms, 147 k-points, spin-polarised): 14 to 46 s each on 16 vCPUs, summing to 16 min.", "HSE06 single point (24 atoms, 24 k-points, spin-polarised): 29 s on 16 vCPUs (AMD EPYC).", "HSE06 DFPT permittivity and Born charges with their ground state (24 atoms, 24 k-points, further k-points of its own for the field's response, spin-polarised): 5.5 min on 16 vCPUs (AMD EPYC).", "Together these used 7.6 vCPU-hours."]}}